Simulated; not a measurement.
{"formula": "Zn3In2O6", "space_group": "R3m", "property": "refractive index and optical absorption", "method": {"name": "r²SCAN by independent particles, moved to HSE06's gap, without excitons, local fields, phonons or spin–orbit coupling", "program": "dft", "known_error": "In our tests on 54 crystals with direct gaps over 1.2 eV, it missed the refractive index measured below the gap by 3% on average, while Abbe numbers were about a quarter too high, and absorption near the edge was often only half the measured."}, "notes": ["The onsets share the error of HSE06's gap. In our tests on 31 oxides and halides of Zn, Cd, Ga, In, Ge, Sn or Sb, HSE06's gap was nearly always narrower than the measured one, by 0.55 eV on average.", "The remaining notes are on the crystal's structure and ground state.", "The gap of an oxide of Zn, Cd, In or tetravalent Sn in r²SCAN is often half the real one."], "caution": "Some of these results are doubtful; see the notes after them.", "values": {"refractive_index_at_long_wavelengths": 1.98, "electronic_permittivity": 3.92, "refractive_index_at_589_nm": 2.1, "refractive_index_at_589_nm_by_polarisation": {"across c": 2.11, "along c": 2.08}, "birefringence_at_long_wavelengths": 0.021, "birefringence_at_589_nm": 0.032, "abbe_number": null, "onset_of_direct_absorption_at_1_per_μm_eV": 2.28, "onset_above_band_gap_eV": 0.05, "onset_of_direct_absorption_at_10_per_μm_eV": 3.32, "direct_absorption_at_589_nm_per_μm": 0, "efficiency_of_an_ideal_solar_cell_0.5_μm_thick_by_direct_absorption_percent": 15.8}, "structure": {"cell": {"a": 3.409, "c": 41.712}, "sites": [["Zn", "3a", 0, 0, 0], ["Zn", "3a", 0, 0, 0.1312], ["Zn", "3a", 0, 0, 0.5239], ["In", "3a", 0, 0, 0.2619], ["In", "3a", 0, 0, 0.3992], ["O", "3a", 0, 0, 0.0673], ["O", "3a", 0, 0, 0.1784], ["O", "3a", 0, 0, 0.3471], ["O", "3a", 0, 0, 0.452], ["O", "3a", 0, 0, 0.571], ["O", "3a", 0, 0, 0.9536]], "relaxed_in": "r²SCAN", "starting_structure": "a calculated one from the Alexandria database"}, "ground_state": {"method": "r²SCAN", "program": "dft", "energy_above_hull_meV_per_atom": 84, "magnetic_order": "none"}, "notes_on_the_results": {"notes": ["Every transition is moved up by 1.15 eV, which makes the least direct gap 2.23 eV, as in HSE06. That is also its band gap.", "The transition across r²SCAN's least direct gap, at Γ, is allowed: its Kane energy 2|p|²/m is 1.18 eV, as a mean over polarisations (1.8 across c and 0.00 along c). That is summed over the 2 transitions within about 0.03 eV of the lowest.", "Some polarisation reaches 1 per μm at 2.25 eV, and at 2.56 eV all of them do, a spread of 0.31 eV. By axis, it is first reached at 2.25 eV across c and 2.56 eV along c.", "Up to 9 eV, the mean ε₂, smoothed by 0.1 eV, has a peak of 2.9 at 8.6 eV.", "The mean index rises by 0.1299 from 656 to 486 nm, for an Abbe number of 8.5, which doesn't count, since the crystal absorbs at or near those wavelengths.", "Sunlight (AM1.5G) offers 10.1 mA/cm² above the band gap of 2.23 eV, of which a film 500 nm thick on a mirror, with no reflection at its front, absorbs 8.9. With only the radiative loss of a perfect absorber with that gap, a film's efficiency would be 15.8%. That is as uncertain as the absorption near the edge.", "The shift exceeds the gap that it corrects, so the strength of the absorption near the edge is uncertain.", "The remaining notes are on the crystal's structure and ground state.", "Another structure of this formula, one from the Materials Project in space group P2_1/m, lies 44 meV per atom below the crystal."]}, "run_times": {"this_property": ["HSE06 single point (11 atoms, 128 k-points): 17 s on 16 vCPUs (AMD EPYC).", "r²SCAN single point with independent-particle optics (11 atoms, 128 k-points, 81 bands, k·p interpolation between the k-points): 36 s on 4 vCPUs (AMD EPYC).", "r²SCAN single point with independent-particle optics (11 atoms, 128 k-points, 1 k-point for the optics, 15 empty bands): 14 s on 4 vCPUs (AMD EPYC).", "Together these used 7.9 vCPU-minutes."]}}